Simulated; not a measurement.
{"formula": "PbTi3O7", "space_group": "P2_1/m", "property": "point defect", "of": {"defect": "Tl on Pb's site"}, "method": {"name": "HSE06 supercell at one k-point, with the atoms held where r²SCAN left them after a search in PBEsol, and corrected for its size", "program": "VASP 6.6.1, with our DFT code for the band gap and the permittivities, and pydefect 0.10.1 for the correction", "known_error": "Only two deep acceptors' levels were checked, which were 0.06 and 0.13 eV deeper than measured."}, "notes": ["Charges from +1 to −1 were calculated, in a supercell of 88 atoms whose images lie 10.1 Å apart. There, at one mean-value k-point, away from Γ, VASP relaxed seven defect structures with PBEsol, and then, with r²SCAN, the best at each charge that the defect held. A relaxation stops, often at its first step in the second functional, once it is predicted to gain under 4 meV more in the first or 8 meV in the second, and that gain is counted. One that runs out of steps may have up to 50 meV left. The size correction (after Kumagai and Oba) uses a static permittivity of 32 to 65 by axis.", "VASP then ran HSE06 on three of the defect's structures and on the perfect cell, with the atoms held. Those are the states that were stable in r²SCAN or might become so, and the hybrid hasn't tested any other charge. The valence-band top is the perfect cell's highest level, moved by r²SCAN's step from its k-point to the true top, and the gap of 3.3 eV is HSE06's by our DFT code. These values leave out spin–orbit coupling, which hardly changes the ground state's gap.", "Spin–orbit coupling is left out, and could move a level in the 6p shell of Tl by half an eV or more, though hardly one in its 6s shell.", "Only the nearest neighbours are listed, so longer bonds may be left out.", "In such a compound of Pb and Ti, HSE06's gap may be too wide as well as too narrow, and the levels' depths err with it.", "The remaining notes are on the crystal's structure and ground state.", "The gap in r²SCAN is typically 20 to 30% too narrow, by our tests."], "values": {"host_band_gap_eV": 3.31, "stable_charges": [1, -1], "transition_levels": [{"charges": "+1/-1", "above_valence_band_eV": 1.37, "below_conduction_band_eV": 1.94}]}, "structure": {"cell": {"a": 6.608, "b": 3.805, "c": 10.756, "beta": 98.2}, "sites": [["Pb", "2e", 0.0043, 0.25, 0.1503], ["Ti", "2e", 0.2537, 0.25, 0.6553], ["Ti", "2e", 0.5516, 0.25, 0.8986], ["Ti", "2e", 0.6942, 0.25, 0.5653], ["O", "2e", 0.2505, 0.25, 0.8237], ["O", "2e", 0.3556, 0.25, 0.4788], ["O", "2e", 0.4739, 0.25, 0.0732], ["O", "2e", 0.566, 0.25, 0.7143], ["O", "2e", 0.7444, 0.25, 0.383], ["O", "2e", 0.8324, 0.25, 0.9443], ["O", "2e", 0.9552, 0.25, 0.6291]], "relaxed_in": "r²SCAN", "starting_structure": "a calculated one from the Materials Project"}, "ground_state": {"method": "r²SCAN", "program": "our DFT code", "energy_above_hull_meV_per_atom": 0, "magnetic_order": "none"}, "notes_on_the_results": {"notes": ["As the Fermi level rises through the gap, the defect's charge goes from +1 to −1. (+1/−1) lies 1.37 eV above the valence-band top and 1.94 eV below the conduction-band bottom. It takes more than one electron at once (negative U), and there the charge 0 lies 0.22 eV higher.", "Counting from the valence-band top, the study from r²SCAN's energies, in the same gap, has (+1/−1) at 1.32 eV.", "At a charge of −1, it has 8 O at 2.62 to 3.20 Å, where Pb had 8 O at 2.34 to 3.23 Å. At a charge of +1, it has 5 O at 2.23 to 2.32 Å, where Pb had 5 O at 2.34 to 2.58 Å, and lies 0.3 Å off the site."]}, "run_times": {"this_property": ["Our DFT code, r²SCAN single point (22 atoms, 36 k-points): 9 s on 4 vCPUs (AMD EPYC).", "Our DFT code, HSE06 single point with band energies (22 atoms, 36 k-points, bands at 5 k-points): 2.2 min on 16 vCPUs (AMD EPYC).", "Our DFT code, r²SCAN single point with band energies (22 atoms, 80 k-points, bands at 4 k-points): 13 s on 4 vCPUs (AMD EPYC).", "Our DFT code, r²SCAN DFPT Γ-point phonons, permittivity and Born charges with their ground state (22 atoms, 60 k-points, further k-points of its own for the field's response): 64 s on 16 vCPUs (AMD EPYC).", "pydefect, finite-size charge corrections, 8 runs: 2 to 3 s each on 4 vCPUs (AMD EPYC), summing to 20 s.", "Its runs, timed or not, include those on the perfect crystal, and the semilocal search for the defect's structures."]}}